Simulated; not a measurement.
{"property": "adsorption energy", "adsorbate": "H2O2", "adsorbate_name": "hydrogen peroxide", "adsorbate_formula": "H2O2", "surface": "bare W(110)", "series": ["Adsorption of oxidants on bare W(110), changing the oxidant", "Adsorption of H2O2 on the close-packed faces of bare metals, changing the metal", "Adsorption of H2O2 on the metals, nitrides and oxides that meet in selective deposition, changing the surface"], "definition": "The energy of the slab with one adsorbate, less those of the relaxed clean slab and the free adsorbate, so that a negative one means binding. It has no zero-point, thermal or spin–orbit term.", "method": "Plane-wave PAW DFT, with a dipole correction and Gaussian smearing of 0.2 eV, extrapolated to none. r²SCAN+rVV10 relaxed the slabs at a cutoff of 570 eV with a Γ-centred 3×3 mesh. rev-vdW-DF2, vdW-DF2 and RPBE each relaxed the lowest structure and its references again, with no search of its own (so a looser form may be lower in it) and with the slab scaled to its own lattice, at 510 eV (570 for vdW-DF2). The free adsorbate is in a box, at Γ with 0.01 eV of smearing. The DFT code's cutoffs are the middle of a smooth edge, and its single points have its search for lower electronic states. The slab's runs have no spin.", "slab": "The slab was cut from the bulk crystal, with 4 atomic layers. The lowest 2 are held at the bulk's places. Its cell has 64 W, and one adsorbate on one side, which is 0.88 per nm².", "search": "The learned potential PET-MAD with D3 and another learned potential proposed poses from 208 starts and 48 further moves. DFT took a few steps in 11 trials, and went on to relax 6. The search was for the whole molecule, and didn't look for its reactions, whose products may lie much lower. Starts were put in contact, so a barrier may lie between the gas and a structure here.", "known_errors": "Against 16 measured energies of NH₃ and small organic molecules on Cu, Ag, Au and Pt, r²SCAN+rVV10 failed our check. It missed them by 0.22 eV on average (31% of their mean), always binding too strongly, and changes between like cases by 0.22 eV (42%). The other methods' errors in the energies were 11% in rev-vdW-DF2, 34% in vdW-DF2 and 55% in RPBE (4 cases). Against the RPA on its own structures, on Cu, Ru, Mo and TiN, r²SCAN+rVV10 bound molecules more strongly by 0.42 eV on average (44%, in 38 cases), and atoms and radicals by 0.45 eV (12%, in 17). rev-vdW-DF2 did so by 21% and 13%. In 70 random cases, two searches that were at least as thorough as this one differed by over 0.05 eV in five (by up to 1.2 eV, or about 50%), and in a sixth only one of them found a minimum with the molecule whole. So a lower structure is missed in a few per cent or more. In 25 cases, 1.3 to 2 times the area moved the energy by 0.02 eV on average (1%), and 0.19 at most. On ten metallic faces two more held layers moved CO's and O's energies by 0.06 eV on average (2%), and by 0.13 at most.", "adsorption_energy_eV": {"r²SCAN+rVV10": -1.02, "rev-vdW-DF2": null, "vdW-DF2": null, "RPBE": null}, "why_null": {"rev-vdW-DF2": "It didn't keep this form in that functional. It is split into 2 × OH (bonded to the surface's W). Within the adsorbate 1 O–O bond opened.", "vdW-DF2": "It didn't keep this form in that functional. It is split into 2 × OH (bonded to the surface's W). Within the adsorbate 1 O–O bond opened.", "RPBE": "It didn't keep this form in that functional. It is split into O (bonded to the surface's W) and H2O (bonded to the surface's W). Within the adsorbate 1 O–O and 1 O–H bonds opened and 1 O–H bond formed."}, "lower_product_from_another_start": {"about": "So in r²SCAN+rVV10 the whole adsorbate is at best metastable. The barrier to this wasn't calculated and may be high, and other products may lie lower.", "binding": "It is split into 2 × OH (bonded to the surface's W). Within the adsorbate 1 O–O bond opened.", "energy_from_the_same_zero_eV": {"r²SCAN+rVV10": -6.57, "rev-vdW-DF2": -6.04, "vdW-DF2": -5.72, "RPBE": -5.09}}, "log10_of_the_desorption_rate_per_s": {"about": "Only an estimate, which takes the binding energy for the barrier. Its prefactor of 1e15 per second is assumed, and could be off by two or three powers of ten. Each 0.1 eV of error in the energy is about another, and r²SCAN+rVV10 mostly binds too strongly, so the true rate is probably higher. A reaction may come first.", "150 °C": {"r²SCAN+rVV10": 3}, "300 °C": {"r²SCAN+rVV10": 6}}, "in_r²SCAN+rVV10": {"geometry": {"about": "A bond here is a distance within 0.4 Å of the sum of two covalent radii, or 0.3 Å with H.", "binding": "1 of its O is bonded to 1 W of the surface.", "bonds_to_the_surface": {"adsorbate O (which had bonds to 1 H and 1 O) to surface W": {"ang": [2.19], "bond_index_ICOBI": [0.35]}}, "height_of_its_lowest_O_over_the_outermost_W_ang": 2.27, "its_most_changed_bonds_free_and_adsorbed_ang": {"O–O": [[1.451, 1.5]], "O–H": [[0.966, 0.985], [0.965, 0.974]]}, "angles_free_and_adsorbed_deg": {"at its bonded O": [[100.2], [101.5]]}, "largest_move_in_the_slab_but_for_H_ang": {"W": 0.1}, "shortest_distance_to_its_periodic_images_ang": 9.42}, "parts_of_the_energy_eV": {"straining_the_slab": 0.08, "straining_the_adsorbate": 0.04, "joining_the_two_in_those_shapes": -1.14}, "rVV10's_term_within_the_whole_eV": -0.2, "bader_charges_e": {"net_on_the_adsorbate's_atoms": -0.13, "at_its_closest_bonds_before_and_after": {"adsorbate O (which had bonds to 1 H and 1 O)": [-0.57, -0.72], "surface W": [-0.06, 0.21]}}, "dipole_of_the_free_adsorbate_debye": 1.75, "work_function_clean_and_covered_eV": [4.99, 4.93], "d_band_centre_of_the_clean_site_from_the_fermi_level_eV": {"W": 0.0}, "vibrations": {"about": "Harmonic and unscaled. The slab is fixed. Modes against the surface are rough, and those under 100 cm⁻¹ aren't listed.", "free_per_cm": [3758, 3757, 1439, 1333, 942, 377], "adsorbed_per_cm": [3626, 3363, 1387, 1171, 584, 507, 319, 301, 194, 110], "change_of_zero_point_energy_on_adsorption_eV": 0.0}, "structure": {"about": "In Å, from the slab's nearest atom, with z along the outward normal.", "cell_ang": [[10.951, 0.0, 0.0], [-3.65, 10.325, 0.0], [0.0, 0.0, 24.0]], "adsorbate": ["O -0.01 0.24 2.18", "O -0.38 -0.92 3.05", "H 0.90 0.43 2.47", "H -0.47 -1.61 2.35"], "nearest_atoms_of_the_slab": ["W 0.00 0.00 0.00", "W -1.83 -2.60 -0.11", "W 0.90 -2.59 -0.11", "W 2.75 0.01 -0.12", "W -0.91 2.60 -0.11", "W 1.84 2.59 -0.11", "W -2.75 -0.01 -0.12", "W -0.91 -5.17 -0.10", "W -0.91 -1.30 -2.27", "W 0.91 1.29 -2.26"]}}, "orbital_levels_from_the_vacuum_eV": {"about": "An empty level within 1.2 eV of the vacuum is left out.", "r²SCAN+rVV10": {"free_adsorbate": {"highest_filled": -6.84}}}, "runs_below": "They are those on the slab with its adsorbate, and any that ran out of memory. The references' had like inputs, and are left out with their warnings. The first steps were stopped after six on purpose, which the DFT code can call a failure.", "run_times": ["relaxations with a learned potential, and not DFT (68 atoms): 34 s on one shared H100.", "search for poses with the learned potential PET-MAD-S 1.6.0 and D3 (68 atoms): 853 s on 16 vCPUs (AMD EPYC).", "r²SCAN+rVV10 first steps from several poses in the DFT code, 4 runs (68 atoms): 358 to 1,982 s each on 8 vCPUs (AMD EPYC).", "r²SCAN+rVV10 relaxation, 3 runs (68 atoms): 428 to 1,001 s each on 8 vCPUs (AMD EPYC).", "r²SCAN+rVV10 forces at displaced structures, for vibrations, in the DFT code (68 atoms): 3,565 s on 8 vCPUs (AMD EPYC).", "r²SCAN+rVV10 single point, 2 runs (68 atoms): 480 to 734 s each on 8 vCPUs (AMD EPYC).", "rev-vdW-DF2 relaxation, 2 runs (68 atoms): 273 to 1,347 s each on 8 vCPUs (AMD EPYC).", "rev-vdW-DF2 single point, 2 runs (68 atoms): 108 to 142 s each on 8 vCPUs (AMD EPYC, Intel Xeon).", "vdW-DF2 relaxation, 2 runs (68 atoms): 247 to 1,293 s each on 8 vCPUs (AMD EPYC).", "vdW-DF2 single point, 2 runs (68 atoms): 122 to 161 s each on 8 vCPUs (AMD EPYC).", "RPBE relaxation, 2 runs (68 atoms): 224 to 1,097 s each on 8 vCPUs (AMD EPYC).", "RPBE single point, 2 runs (68 atoms): 98 to 108 s each on 8 vCPUs (AMD EPYC)."]}